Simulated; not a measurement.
{"formula": "CoMnFeO4", "space_group": "P4_122", "property": "orbital make-up of the electronic states", "method": {"name": "r²SCAN+U (U = 2.3 eV on Co, 1.7 eV on Mn and 2.5 eV on Fe), with Löwdin's projections of the states", "program": "our DFT code", "known_error": "In our tests on eleven compounds of Cr to Ni, VASP's U, which acts on other orbitals than our DFT code's, gave the d states 1 to 9 points more of the valence edge, in one made the lowest empty state another band's, and moved the d states' centre up by up to 0.4 eV and the anion's p down by up to 0.6 in the five where those were compared, while another choice of orbitals often changes a share by 10 to 60% of itself."}, "notes": ["Our DFT code projects the states on free atoms' orbitals, made orthogonal by Löwdin's method, and our own script averages over energy, so counts and shares are approximate.", "A shell's centre is the mean energy of the middle 80% of its filled states, over all its element's atoms, and its marks are the means around their 10% and 90% points. Its count includes its share of the bonds, so a formally empty shell has one too.", "What a shell has below the lowest energy that is counted, as in the 2s bands of N, O and F, is left out, so its count can be short.", "Energies are from the valence-band top, and states are counted down to −12 eV. A shell may have gaps between its marks, so its centre is a mean and needn't be a level. Weight in a distant band can pull a mark far out, and the centre too.", "The U lowers the filled states of the shell that it acts on and raises the empty ones, so these figures depend on its size.", "The shares of the highest filled and the lowest empty state are means over any states that are degenerate with them. Those within 0.3 eV can differ, since a flatter band nearby can outweigh that state.", "The rest of the states lies in shells that aren't named, such as most elements' outer s, or in no orbital, as between the atoms. Most metals' empty p shells aren't projected on, so their neighbours' counts and shares take in part of that weight.", "The remaining notes are on the crystal's structure and ground state.", "In our tests on oxides, the gap in r²SCAN with a U missed measured ones by 0.5 eV on average, and was about as often too wide as too narrow.", "r²SCAN+U can choose the wrong magnetic order, or give one to a crystal that really has none."], "caution": "The crystal's structure or ground state is in some doubt; see the notes after the results.", "values": {"filled_shells": {"Co 3d": {"electrons_per_atom": 7.2, "centre_eV": -3.62, "lower_mark_eV": -6.3, "upper_mark_eV": -1.5}, "Mn 3d": {"electrons_per_atom": 4.9, "centre_eV": -4.36, "lower_mark_eV": -6.6, "upper_mark_eV": -1.8}, "Fe 3d": {"electrons_per_atom": 5.6, "centre_eV": -7.09, "lower_mark_eV": -8.4, "upper_mark_eV": -3.3}, "O 2p": {"electrons_per_atom": 5.2, "centre_eV": -4.44, "lower_mark_eV": -6.9, "upper_mark_eV": -2.0}}, "shares_within_0.3_eV_of_the_valence_band_top_percent": {"O 2p": 53, "Mn 3d": 25, "Co 3d": 19, "Fe 3d": 1, "the rest": 2}, "shares_within_0.3_eV_of_the_conduction_band_bottom_percent": {"Mn 3d": 51, "O 2p": 31, "Co 3d": 7, "Fe 3d": 2, "the rest": 9}, "shares_of_the_highest_filled_state_percent": {"O 2p": 56, "Mn 3d": 22, "Co 3d": 19, "Fe 3d": 2, "the rest": 2}, "shares_of_the_lowest_empty_state_percent": {"Mn 3d": 51, "O 2p": 28, "Co 3d": 8, "the rest": 12}, "other_spins_edge_below_the_valence_band_top_eV": 1.44, "other_spins_edge_above_the_conduction_band_bottom_eV": 0.27, "top_and_bottom_have_opposite_spins": false}, "structure": {"cell": {"a": 5.856, "c": 8.82}, "sites": [["Co", "4c", 0.2462, 0.2462, 0.375], ["Mn", "4a", 0, 0.2524, 0], ["Fe", "4b", 0.5, 0.2493, 0], ["O", "8d", 0.0285, 0.2443, 0.7516], ["O", "8d", 0.2453, 0.4825, 0.9873]], "relaxed_in": "r²SCAN+U (U = 2.3 eV on Co, 1.7 eV on Mn and 2.5 eV on Fe)", "starting_structure": "a calculated one from the Open Quantum Materials Database"}, "ground_state": {"method": "r²SCAN+U", "program": "our DFT code", "energy_above_hull_meV_per_atom": 23, "magnetic_order": "ferrimagnetic", "kind_of_order_is_decided_in_this_method": false}, "notes_on_the_results": {"notes": ["The remaining notes are on the crystal's structure and ground state.", "The magnetic order is undecided, since the lowest states are too close to rank with confidence.", "In rougher runs, whose k-points may differ, another magnetic order lies only 0.9 meV per Co or Mn or Fe atom above the one that is given, and has a gap in r²SCAN+U that is about 0.4 eV wider.", "The electrons with a U may settle in several states, and this is the lowest that a search found in this cell."]}, "run_times": {"this_property": ["Our DFT code, r²SCAN+U single point with density of states (28 atoms, 100 k-points, 700-point k-mesh for the density of states, spin-polarised): 2.4 min on 16 vCPUs (AMD EPYC)."]}}